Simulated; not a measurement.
{"material": "P6₃/mmc Ti₃SiC₂(0001) on Cmc2₁ MoP₂(010)", "family": "joints between two conductors", "design": {"substrate": "MoP2", "film": "Ti3SiC2", "fit": 1}, "method": "One abrupt interface between two stoichiometric slabs in vacuum, at 0 K, with the film strained to the substrate. Indices are on the axes of each space group's standard setting. Each crystal was relaxed beforehand in r²SCAN+rVV10 in VASP. The learned potential PET-MAD ranked its faces and endings, and with D3 chose the arrangement, and but for magnetic metals and some other magnets set the film's thinning and inner displacements and each slab's far face, which DFT holds as they are. r²SCAN+rVV10 in our DFT code (PAW, 480 eV, dipole correction) relaxed up to 6 Å on each side of the interface, and the same atoms of each slab alone, for up to three pairs of endings. The values are those of the pair with the highest work of separation less the cost of its two cuts, which is the potential's less what the bare slabs gain in DFT.", "check_against_measurements": {"summary": "The works were compared with published values for 30 pairs. The 6 pairs of solid elements, whose values rest on estimated surface energies, were 0.27 J/m² off (root mean square), but the 24 of a metal on a carbide, nitride or boride, mostly measured as liquid drops and then raised by 28% (the median by which the solid metals' calculated surface energies exceed their liquids' measured surface tensions), were 1.3 J/m² too high on average, and their differences hardly beat predicting none (1.15 against 1.26 J/m²). The work functions of 41 faces, nearly all of elements, were 0.31 eV off, and 0.11 eV too low on average. Works between other compounds, and the distance, are unchecked. About a fifth of the library was added after this comparison: most of its magnets, ordered alloys and semimetals, every crystal of over 24 atoms, and those with Pr, Nd or a noble gas.", "properties": {"work of separation": {"bar": "missed, with an error in a change of 1.18 J/m², against a bar of 0.45 and 1.44 for predicting no change", "least_change_taken_as_resolved": "1.45 J/m²"}, "contact potential": {"bar": "missed, with an error in a change of 0.41 eV, against a bar of 0.30 and 0.82 for predicting no change", "least_change_taken_as_resolved": "0.45 eV"}}}, "warnings": ["Nothing tests how far the two crystals would react in time, or whether this interface could be grown. Other faces, endings or oxygen contents can give very different values."], "substrate": {"formula": "MoP2", "space_group": "Cmc2_1", "lattice_lengths_A": [3.156, 11.183, 4.99], "face": "(010)", "cells_in_the_ending": 1, "outer_planes_before_relaxing": "P, MoP at 1.3 Å", "on_the_relaxed_bare_face": "each element's outermost atom lies at a depth of 0.0 Å for P and 1.3 Å for Mo", "bare_work_function_eV": 4.92}, "film": {"formula": "Ti3SiC2", "space_group": "P6_3/mmc", "lattice_lengths_A": [3.066, 3.066, 17.651], "face": "(0001)", "cells_in_the_ending": 1, "outer_planes_before_relaxing": "Ti, C at 1.1 Å, Ti at 2.4 Å", "on_the_relaxed_bare_face": "each element's outermost atom lies at a depth of 0.0 Å for Ti, 1.1 Å for C and 6.8 Å for Si", "note": "The lattice lengths are the unstrained crystal's, and the bare levels the strained film's.", "bare_work_function_eV": 4.85}, "fit": "10 cells of Ti₃SiC₂(0001) on 5 of MoP₂(010), with [14-50] along [201], in 78.7 Å² and 210 atoms; the film is strained by −0.1% and −3.2% in the plane and +1.1% along its normal", "values": {"work_of_separation_J_per_m2": 3.52, "shortest_distance_across_A": 2.3, "contact_potential_eV": -0.07}, "standard_errors": {}, "definitions": {"work_of_separation_J_per_m2": "The energy to part the interface into two relaxed slabs, with the film still strained.", "shortest_distance_across_A": "The shortest distance between an atom of the substrate and one of the film.", "contact_potential_eV": "The film's work function less the substrate's, on the bare faces that join."}, "search": ["the learned potential PET-MAD, with D3's dispersion, relaxed 32 placings of 2 pairs of endings, and has a work of separation of 4.07 J/m² for this one", "MoP₂ ends, before relaxing and in one cell of its face, in P, MoP at 1.3 Å", "Ti₃SiC₂ ends, before relaxing and in one cell of its face, in Ti, C at 1.1 Å, Ti at 2.4 Å"], "other_endings": [], "bonding": "shortest distance across 2.30 Å (Ti–P, the film's atom first); contacts within 1.17 times their covalent radii and 0.7 Å of both atoms' shortest: Ti–P 17.8 per nm² at 2.30–2.97 Å, Ti–Mo 3.8 per nm² at 3.16–3.32 Å", "structure": {"cell_A": [[-6.311, 4.99, 0.0], [-3.156, -9.98, 0.0], [0.0, 0.0, 48.0]], "symbols": "P Mo P P Mo P P Mo P P Mo P P Mo P P Mo P P Mo P P Mo P P Mo P P Mo P P Mo P P Mo P P Mo P P Mo P P Mo P P Mo P P Mo P P Mo P P Mo P P Mo P P Mo P P Mo P P Mo P P Mo P P Mo P P Mo P P Mo P P Mo P P Mo P P Mo P Si Ti C Ti C Ti Si Ti C Ti C Ti Si Ti C Ti C Ti Si Ti C Ti C Ti Si Ti C Ti C Ti Si Ti C Ti C Ti Si Ti C Ti C Ti Si Ti C Ti C Ti Si Ti C Ti C Ti Si Ti C Ti C Ti Si Ti C Ti C Ti Si Ti C Ti C Ti Si Ti C Ti C Ti Si Ti C Ti C Ti Si Ti C Ti C Ti Si Ti C Ti C Ti Si Ti C Ti C Ti Si Ti C Ti C Ti Si Ti C Ti C Ti Si Ti C Ti C Ti", "substrate_atoms": 90, "positions_from_the_learned_potential_A": [[-4.74, -1.4, 7.34], [-6.31, -0.02, 8.7], [-4.74, -3.08, 8.75], [-4.74, -0.59, 10.43], [-6.32, -2.5, 10.66], [-4.74, -3.98, 11.87], [-6.31, -1.51, 12.96], [-4.73, -0.0, 14.16], [-6.31, -3.09, 14.43], [-3.16, -0.59, 15.98], [-4.73, -2.5, 16.25], [-6.31, -4.01, 17.44], [-4.76, -1.48, 18.51], [-6.34, -0.0, 19.75], [-4.78, -3.12, 19.91], [-4.78, -0.64, 21.57], [-3.16, -2.41, 21.55], [-4.49, -3.89, 22.79], [-4.74, 3.59, 7.34], [-6.31, 4.97, 8.7], [-4.74, 1.91, 8.75], [-7.89, -5.58, 10.43], [-6.32, 2.49, 10.66], [-4.74, 1.01, 11.87], [-6.31, 3.48, 12.96], [-7.89, -4.99, 14.16], [-6.31, 1.9, 14.43], [-6.31, -5.58, 15.98], [-4.73, 2.49, 16.25], [-6.31, 0.98, 17.44], [-4.73, 3.5, 18.53], [-9.45, -4.98, 19.75], [-4.74, 1.9, 19.97], [-7.88, -5.67, 21.57], [-3.18, 2.47, 21.79], [-4.94, 1.02, 22.91], [-1.58, -1.4, 7.34], [-3.16, -0.02, 8.7], [-1.58, -3.08, 8.75], [-1.58, -0.59, 10.43], [-3.16, -2.5, 10.66], [-1.58, -3.98, 11.87], [-3.16, -1.51, 12.96], [-1.58, -0.0, 14.16], [-3.16, -3.09, 14.43], [-6.31, 4.4, 15.98], [-1.58, -2.5, 16.25], [-3.16, -4.01, 17.44], [-1.57, -1.46, 18.5], [-3.17, 0.03, 19.72], [-1.56, -3.1, 19.89], [-1.58, -0.6, 21.53], [-6.34, 2.54, 21.69], [-1.7, -3.7, 22.9], [-4.74, -6.39, 7.34], [-6.31, -5.01, 8.7], [-4.74, -8.07, 8.75], [-4.74, -5.58, 10.43], [-3.16, 2.49, 10.66], [-1.58, 1.01, 11.87], [-6.31, -6.5, 12.96], [-4.73, -4.99, 14.16], [-3.16, 1.9, 14.43], [-3.16, -5.58, 15.98], [-4.73, -7.49, 16.25], [-3.16, 0.98, 17.44], [-4.72, -6.51, 18.54], [-6.29, -5.02, 19.74], [-4.72, -8.08, 20.02], [-4.69, -5.69, 21.61], [-3.13, -7.52, 21.84], [-1.69, 1.0, 22.95], [-7.9, -1.4, 7.34], [-3.16, -5.01, 8.7], [-7.89, -3.08, 8.75], [-7.89, -0.59, 10.43], [-3.16, -7.49, 10.66], [-7.9, -3.98, 11.87], [-3.16, -6.5, 12.96], [-7.89, -0.0, 14.16], [-3.16, -8.08, 14.43], [-6.31, -0.59, 15.98], [-7.89, -2.5, 16.25], [-3.16, -9.0, 17.44], [-7.9, -1.51, 18.55], [-3.14, -5.02, 19.74], [-7.89, -3.09, 20.02], [-7.9, -0.65, 21.72], [-6.29, -2.5, 21.75], [-7.62, -4.11, 22.96], [-4.74, -2.43, 40.66], [-5.25, -4.1, 38.54], [-3.56, -3.77, 37.4], [-4.71, -2.44, 36.11], [-5.23, -4.11, 34.82], [-3.54, -3.78, 33.69], [-4.68, -2.45, 31.65], [-3.55, -3.78, 29.61], [-5.24, -4.1, 28.49], [-4.71, -2.42, 27.18], [-3.58, -3.78, 25.88], [-5.39, -4.07, 24.89], [-1.9, -3.43, 40.66], [-2.41, -5.1, 38.54], [-7.03, 0.22, 37.4], [-1.87, -3.44, 36.11], [-2.39, -5.11, 34.82], [-7.01, 0.22, 33.69], [-1.84, -3.45, 31.65], [-7.02, 0.22, 29.61], [-2.4, -5.1, 28.49], [-1.87, -3.45, 27.18], [-7.03, 0.2, 25.85], [-2.45, -5.13, 24.78], [-4.11, -5.42, 40.66], [-4.62, -7.1, 38.54], [-2.93, -6.77, 37.4], [-4.08, -5.44, 36.11], [-4.6, -7.1, 34.82], [-2.91, -6.77, 33.69], [-4.05, -5.44, 31.65], [-2.91, -6.77, 29.61], [-4.61, -7.1, 28.5], [-4.11, -5.43, 27.19], [-2.99, -6.75, 25.94], [-4.63, -7.11, 24.76], [-6.32, -7.42, 40.66], [-3.67, 0.89, 38.54], [-1.98, 1.22, 37.4], [-6.29, -7.43, 36.11], [-3.66, 0.88, 34.82], [-1.96, 1.21, 33.69], [-6.26, -7.44, 31.65], [-1.97, 1.21, 29.61], [-3.66, 0.88, 28.49], [-6.29, -7.43, 27.19], [-1.92, 1.22, 25.97], [-3.57, 0.92, 24.83], [-5.37, 0.56, 40.66], [-5.88, -1.11, 38.54], [-4.19, -0.78, 37.4], [-5.34, 0.55, 36.11], [-5.86, -1.11, 34.82], [-4.17, -0.78, 33.69], [-5.31, 0.55, 31.65], [-4.18, -0.78, 29.61], [-5.86, -1.11, 28.49], [-5.33, 0.54, 27.17], [-4.16, -0.8, 25.79], [-5.85, -1.07, 24.72], [-7.58, -1.43, 40.66], [-8.09, -3.11, 38.54], [-6.4, -2.78, 37.4], [-7.55, -1.44, 36.11], [-8.07, -3.11, 34.82], [-6.38, -2.78, 33.69], [-7.52, -1.45, 31.65], [-6.39, -2.78, 29.61], [-8.07, -3.1, 28.5], [-7.56, -1.41, 27.2], [-6.42, -2.7, 25.92], [-8.14, -3.04, 24.92], [-3.48, -8.42, 40.66], [-0.83, -0.11, 38.54], [-8.61, -4.77, 37.4], [-3.45, -8.43, 36.11], [-0.81, -0.12, 34.82], [-8.59, -4.77, 33.69], [-3.42, -8.44, 31.65], [-8.59, -4.77, 29.61], [-0.82, -0.13, 28.49], [-3.45, -8.43, 27.24], [-8.59, -4.77, 25.93], [-0.79, -0.14, 24.86], [-2.53, -0.43, 40.66], [-3.04, -2.11, 38.54], [-1.35, -1.78, 37.4], [-2.5, -0.45, 36.11], [-3.02, -2.11, 34.82], [-1.33, -1.78, 33.69], [-2.47, -0.45, 31.65], [-1.34, -1.78, 29.61], [-3.02, -2.12, 28.48], [-2.5, -0.47, 27.18], [-1.37, -1.81, 25.84], [-3.04, -2.22, 24.68], [-6.95, -4.43, 40.66], [-7.46, -6.1, 38.54], [-5.77, -5.77, 37.4], [-6.92, -4.44, 36.11], [-7.44, -6.1, 34.82], [-5.75, -5.77, 33.69], [-6.89, -4.44, 31.65], [-5.75, -5.77, 29.61], [-7.45, -6.11, 28.49], [-6.93, -4.44, 27.22], [-5.8, -5.8, 25.85], [-7.48, -6.1, 24.71], [-6.01, 3.56, 40.66], [-6.51, 1.88, 38.54], [-4.82, 2.21, 37.4], [-5.97, 3.55, 36.11], [-6.5, 1.88, 34.82], [-4.8, 2.21, 33.69], [-5.94, 3.54, 31.65], [-4.81, 2.21, 29.61], [-6.5, 1.87, 28.48], [-5.97, 3.53, 27.18], [-4.8, 2.22, 25.88], [-6.49, 1.85, 24.76]], "relaxed_positions_A": [[-4.74, -1.4, 7.34], [-6.31, -0.02, 8.7], [-4.74, -3.08, 8.75], [-4.74, -0.59, 10.43], [-6.32, -2.5, 10.66], [-4.74, -3.98, 11.87], [-6.31, -1.51, 12.96], [-4.73, -0.0, 14.16], [-6.31, -3.09, 14.43], [-3.16, -0.59, 15.98], [-4.73, -2.5, 16.25], [-6.31, -4.01, 17.44], [-4.75, -1.47, 18.53], [-6.34, -0.0, 19.78], [-4.79, -3.11, 19.92], [-4.79, -0.62, 21.6], [-3.15, -2.4, 21.57], [-4.48, -3.89, 22.79], [-4.74, 3.59, 7.34], [-6.31, 4.97, 8.7], [-4.74, 1.91, 8.75], [-7.89, -5.58, 10.43], [-6.32, 2.49, 10.66], [-4.74, 1.01, 11.87], [-6.31, 3.48, 12.96], [-7.89, -4.99, 14.16], [-6.31, 1.9, 14.43], [-6.31, -5.58, 15.98], [-4.73, 2.49, 16.25], [-6.31, 0.98, 17.44], [-4.73, 3.5, 18.53], [-9.46, -4.97, 19.76], [-4.74, 1.91, 19.98], [-7.9, -5.65, 21.54], [-3.19, 2.48, 21.82], [-4.95, 1.02, 22.92], [-1.58, -1.4, 7.34], [-3.16, -0.02, 8.7], [-1.58, -3.08, 8.75], [-1.58, -0.59, 10.43], [-3.16, -2.5, 10.66], [-1.58, -3.98, 11.87], [-3.16, -1.51, 12.96], [-1.58, -0.0, 14.16], [-3.16, -3.09, 14.43], [-6.31, 4.4, 15.98], [-1.58, -2.5, 16.25], [-3.16, -4.01, 17.44], [-1.58, -1.46, 18.52], [-3.17, 0.04, 19.77], [-1.57, -3.1, 19.91], [-1.55, -0.56, 21.56], [-6.35, 2.55, 21.72], [-1.69, -3.69, 22.93], [-4.74, -6.39, 7.34], [-6.31, -5.01, 8.7], [-4.74, -8.07, 8.75], [-4.74, -5.58, 10.43], [-3.16, 2.49, 10.66], [-1.58, 1.01, 11.87], [-6.31, -6.5, 12.96], [-4.73, -4.99, 14.16], [-3.16, 1.9, 14.43], [-3.16, -5.58, 15.98], [-4.73, -7.49, 16.25], [-3.16, 0.98, 17.44], [-4.73, -6.49, 18.54], [-6.3, -5.01, 19.75], [-4.71, -8.04, 20.04], [-4.71, -5.66, 21.6], [-3.12, -7.49, 21.86], [-1.7, 1.02, 22.98], [-7.9, -1.4, 7.34], [-3.16, -5.01, 8.7], [-7.89, -3.08, 8.75], [-7.89, -0.59, 10.43], [-3.16, -7.49, 10.66], [-7.9, -3.98, 11.87], [-3.16, -6.5, 12.96], [-7.89, -0.0, 14.16], [-3.16, -8.08, 14.43], [-6.31, -0.59, 15.98], [-7.89, -2.5, 16.25], [-3.16, -9.0, 17.44], [-7.9, -1.5, 18.55], [-3.15, -5.0, 19.75], [-7.9, -3.06, 20.03], [-7.93, -0.6, 21.74], [-6.29, -2.5, 21.79], [-7.58, -4.16, 22.96], [-4.73, -2.42, 40.66], [-5.23, -4.1, 38.55], [-3.55, -3.77, 37.41], [-4.7, -2.44, 36.12], [-5.22, -4.1, 34.83], [-3.53, -3.77, 33.7], [-4.67, -2.44, 31.66], [-3.53, -3.77, 29.62], [-5.23, -4.1, 28.5], [-4.7, -2.43, 27.21], [-3.56, -3.79, 25.91], [-5.35, -4.07, 24.91], [-1.89, -3.42, 40.66], [-2.39, -5.1, 38.55], [-7.02, 0.22, 37.41], [-1.86, -3.44, 36.12], [-2.38, -5.1, 34.83], [-7.0, 0.22, 33.7], [-1.83, -3.44, 31.66], [-7.0, 0.22, 29.62], [-2.39, -5.1, 28.5], [-1.86, -3.45, 27.2], [-7.02, 0.2, 25.87], [-2.44, -5.15, 24.79], [-4.1, -5.42, 40.66], [-4.6, -7.09, 38.55], [-2.92, -6.76, 37.41], [-4.07, -5.43, 36.12], [-4.59, -7.1, 34.83], [-2.9, -6.76, 33.7], [-4.03, -5.44, 31.66], [-2.9, -6.76, 29.62], [-4.59, -7.1, 28.51], [-4.09, -5.43, 27.21], [-2.96, -6.75, 25.95], [-4.61, -7.11, 24.81], [-6.31, -7.41, 40.66], [-3.66, 0.89, 38.55], [-1.97, 1.22, 37.41], [-6.28, -7.43, 36.12], [-3.64, 0.89, 34.83], [-1.95, 1.22, 33.7], [-6.24, -7.43, 31.66], [-1.95, 1.22, 29.62], [-3.64, 0.88, 28.49], [-6.28, -7.43, 27.22], [-1.91, 1.23, 25.98], [-3.56, 0.92, 24.85], [-5.36, 0.57, 40.66], [-5.87, -1.11, 38.55], [-4.18, -0.78, 37.41], [-5.33, 0.56, 36.12], [-5.85, -1.11, 34.83], [-4.16, -0.78, 33.7], [-5.3, 0.55, 31.66], [-4.16, -0.78, 29.62], [-5.85, -1.1, 28.49], [-5.32, 0.55, 27.2], [-4.15, -0.79, 25.83], [-5.83, -1.1, 24.77], [-7.57, -1.43, 40.66], [-8.07, -3.1, 38.55], [-6.39, -2.77, 37.41], [-7.54, -1.44, 36.12], [-8.06, -3.1, 34.83], [-6.37, -2.77, 33.7], [-7.51, -1.44, 31.66], [-6.37, -2.77, 29.62], [-8.06, -3.1, 28.51], [-7.54, -1.42, 27.22], [-6.4, -2.71, 25.95], [-8.11, -3.03, 24.9], [-3.47, -8.41, 40.66], [-0.82, -0.11, 38.55], [-8.6, -4.77, 37.41], [-3.44, -8.43, 36.12], [-0.8, -0.11, 34.83], [-8.58, -4.77, 33.7], [-3.4, -8.43, 31.66], [-8.58, -4.77, 29.62], [-0.8, -0.12, 28.5], [-3.43, -8.43, 27.24], [-8.58, -4.76, 25.94], [-0.77, -0.13, 24.86], [-2.52, -0.43, 40.66], [-3.03, -2.1, 38.55], [-1.34, -1.77, 37.41], [-2.49, -0.44, 36.12], [-3.01, -2.11, 34.83], [-1.32, -1.77, 33.7], [-2.46, -0.45, 31.66], [-1.32, -1.77, 29.62], [-3.01, -2.11, 28.49], [-2.48, -0.46, 27.2], [-1.35, -1.8, 25.86], [-3.02, -2.2, 24.74], [-6.94, -4.42, 40.66], [-7.44, -6.1, 38.55], [-5.76, -5.77, 37.41], [-6.91, -4.43, 36.12], [-7.43, -6.1, 34.83], [-5.74, -5.77, 33.7], [-6.88, -4.44, 31.66], [-5.74, -5.77, 29.62], [-7.43, -6.1, 28.49], [-6.92, -4.43, 27.24], [-5.78, -5.78, 25.89], [-7.46, -6.09, 24.76], [-5.99, 3.56, 40.66], [-6.5, 1.89, 38.55], [-4.81, 2.22, 37.41], [-5.96, 3.55, 36.12], [-6.48, 1.89, 34.83], [-4.79, 2.22, 33.7], [-5.93, 3.55, 31.66], [-4.8, 2.22, 29.62], [-6.48, 1.88, 28.48], [-5.95, 3.53, 27.21], [-4.77, 2.21, 25.9], [-6.46, 1.84, 24.8]], "largest_force_eV_per_A": 0.038}, "run_times": ["structure search with the learned potential PET-MAD and D3 (210 atoms): 292 s on 16 vCPUs (AMD EPYC).", "r²SCAN+rVV10 relaxation of a slab in our DFT code, 3 runs (90 to 210 atoms): 136 to 472 s each on 16 vCPUs (AMD EPYC, Intel Xeon).", "r²SCAN+rVV10 single point of a slab in our DFT code (210 atoms): 279 s on 60 vCPUs (Intel Xeon).", "r²SCAN+rVV10 single point of a slab in our DFT code, 2 runs (90 to 120 atoms): 230 to 294 s each on 16 vCPUs (Intel Xeon)."]}